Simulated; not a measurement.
{"formula": "PdIrF6", "space_group": "P-31c", "property": "refractive index and optical absorption", "method": {"name": "r²SCAN by independent particles, moved to HSE06's gap, without excitons, local fields, phonons or spin–orbit coupling", "program": "dft", "known_error": "We have no test on magnets, and in our tests on 54 other crystals with direct gaps over 1.2 eV, it missed the refractive index measured below the gap by 3% on average."}, "notes": ["Spin–orbit coupling, which is left out, may change the gap and this spectrum.", "The onsets share the error of HSE06's gap. In our one test on a magnet of a 4d or 5d metal HSE06's gap was about 2 eV wider than the measured one, and in 44 magnetic insulators of 3d metals it missed by 0.7 eV on average.", "The remaining notes are on the crystal's structure and ground state.", "The ground state's band edges weren't searched for again with spin–orbit coupling, so its gap with that may be too wide. The ground state's two gaps alone don't show whether spin–orbit coupling has inverted the bands.", "With spin–orbit coupling a gap in r²SCAN is usually too narrow, unless the bands are inverted, so it needn't be nearer the real one than the gap without.", "The magnetic orders were compared without spin–orbit coupling, which is strong on Ir, and can change which is lowest.", "r²SCAN can choose the wrong magnetic order, or give one to a crystal that really has none."], "caution": "Some of these results are doubtful; see the notes after them.", "values": {"refractive_index_at_long_wavelengths": 2.04, "electronic_permittivity": 4.15, "refractive_index_at_589_nm": 2.45, "refractive_index_at_589_nm_by_polarisation": {"across c": 2.36, "along c": 2.61}, "birefringence_at_long_wavelengths": 0.143, "birefringence_at_589_nm": 0.386, "abbe_number": null, "onset_of_direct_absorption_at_1_per_μm_eV": 2.08, "onset_above_band_gap_eV": 0.08, "onset_of_direct_absorption_at_10_per_μm_eV": 2.36, "direct_absorption_at_589_nm_per_μm": 1.9, "efficiency_of_an_ideal_solar_cell_0.5_μm_thick_by_direct_absorption_percent": 17.4}, "structure": {"cell": {"a": 4.992, "c": 9.583}, "sites": [["Pd", "2c", "1/3", "2/3", 0.25], ["Ir", "2b", 0, 0, 0], ["F", "12i", 0.0177, 0.3242, 0.6184]], "relaxed_in": "r²SCAN", "starting_structure": "a calculated one from the Alexandria database"}, "ground_state": {"method": "r²SCAN", "program": "dft", "energy_above_hull_meV_per_atom": 5, "magnetic_order": "antiferromagnetic", "kind_of_order_is_decided_in_this_method": false}, "notes_on_the_results": {"notes": ["Every transition is moved up by 1.57 eV, which makes the least direct gap 2.03 eV, as in HSE06. The band gap in HSE06 is 2.00 eV, and without phonons nothing is absorbed between the two.", "The transition across r²SCAN's least direct gap is forbidden or nearly so: its Kane energy 2|p|²/m is under 0.01 eV. No transition at that point up to 3.0 eV higher has a mean Kane energy of 1 eV.", "The polarisations' onsets lie close together: their spread, from where one reaches 1 per μm to where all do, is 0.02 eV.", "Up to 9 eV, the mean ε₂, smoothed by 0.1 eV, has 5 peaks, of which the lowest in energy and the most prominent are 1.6 at 2.4 eV, 8.6 at 3.3 eV, 1.6 at 4.1 eV and 3.1 at 6.7 eV.", "Light of 589 nm lies above the direct gap, so the index there is the real part of a complex one, which we haven't tested and which can change fast with the wavelength. The mean index doesn't rise from 656 nm to 486, where it is 2.25 and 2.11, so it has no Abbe number.", "Sunlight (AM1.5G) offers 14.6 mA/cm² above the band gap of 2.00 eV, of which a film 500 nm thick on a mirror, with no reflection at its front, absorbs 11.2. With only the radiative loss of a perfect absorber with that gap, a film's efficiency would be 17.4%. That is as uncertain as the absorption near the edge.", "The shift exceeds the gap that it corrects, so the strength of the absorption near the edge is uncertain. Where that absorption is strong, the index is uncertain too, even at long wavelengths. In a magnet one shift for all transitions is crude, and those within an ion's own shell, which colour many such crystals, are missing. Its magnetic order, with its orbitals, has less symmetry than the given structure, and so adds to any difference between polarisations. Domains, or warmth, would average that part out. If p, d or f levels of Ir form a band edge, spin–orbit coupling mixes them, which can brighten a weak or forbidden transition, though not one that parity forbids.", "The order of its spins splits polarisations that the given structure makes alike, so the spread of the onsets is unsure, and the birefringence may owe something to that order.", "The remaining notes are on the crystal's structure and ground state.", "The crystal lies 5 meV per atom above another structure of this formula, one from OQMD in space group R-3.", "The magnetic order is undecided, since a last start reached a state below the one that is given, and no other orders were tried there.", "Relaxed from the opposed order's symmetrised structure, with the net moment held at 6 μB in the primitive cell, the crystal reaches a state with parallel spins that lies 6.0 meV per Pd or Ir atom below the state that is given, with a gap of about 0.5 eV.", "In its magnetic order, a distortion strains the crystal by up to 0.6% and shifts atoms by up to 0.03 Å, which is averaged out in the structure that is given.", "Without a U, the gap in r²SCAN of a compound with moments on an open d shell can be several times too narrow."]}, "run_times": {"this_property": ["HSE06 single point with band energies (32 atoms, 20 k-points, bands at 9 k-points, spin-polarised): 3.3 min on 16 vCPUs (AMD EPYC).", "r²SCAN single point with independent-particle optics (32 atoms, 90 k-points, 45-point k-mesh for the optics, 285 bands, k·p interpolation between the k-points, spin-polarised): 1.9 min on 16 vCPUs (AMD EPYC).", "r²SCAN single point with independent-particle optics (32 atoms, 90 k-points, 1 k-point for the optics, 77 empty bands, spin-polarised): 92 s on 16 vCPUs (AMD EPYC).", "Together these used 1.8 vCPU-hours."]}}